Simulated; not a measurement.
{"formula": "C20H28N6O6S2", "space_group": "P-1", "property": "effective masses", "method": {"name": "r²SCAN+rVV10 without spin–orbit coupling or phonons, as the bare bands' conductivity masses, averaged over each edge's carriers at 300 K", "program": "The DFT code and BoltzTraP2 26.3.1"}, "notes": ["A carrier's mass is the harmonic mean over directions.", "The distance to the next band is the least at one k-point, among the states within 0.1 eV of the edge.", "A density-of-states mass gives the effective density of states at 300 K, and can lie under the conductivity mass where a band isn't parabolic.", "Values are capped at 50 mₑ. A heavier mass is only rough, and the interpolation's noise can make it far too light.", "Coordinates of k are in the reciprocal axes of the conventional cell.", "The remaining notes are on the crystal's structure and ground state.", "In a crystal of molecules, the gap in r²SCAN+rVV10 was typically 35 to 45% narrower than by G₀W₀ in our tests."], "structure": {"cell": {"a": 7.174, "b": 7.343, "c": 12.909, "alpha": 89.42, "beta": 76.32, "gamma": 62.42}, "sites": [["C", "2i", 0.0322, 0.2475, 0.3933], ["C", "2i", 0.2381, 0.5619, 0.9675], ["C", "2i", 0.283, 0.0388, 0.8299], ["C", "2i", 0.2898, 0.0285, 0.0249], ["C", "2i", 0.3012, 0.5332, 0.8576], ["C", "2i", 0.3276, 0.56, 0.1406], ["C", "2i", 0.3898, 0.5298, 0.0275], ["C", "2i", 0.3943, 0.0182, 0.9175], ["C", "2i", 0.3929, 0.0109, 0.1059], ["C", "2i", 0.4786, 0.5317, 0.196], ["H", "2i", -0.011, 0.4652, 0.6062], ["H", "2i", -0.006, 1.0172, 0.6135], ["H", "2i", 0.07, 0.6104, 1.01], ["H", "2i", 0.1189, 0.0583, 0.8617], ["H", "2i", 0.1248, 0.0493, 0.0455], ["H", "2i", 0.1595, 0.6096, 0.1835], ["H", "2i", 0.1843, 0.5574, 0.8118], ["H", "2i", 0.2283, 0.4709, 0.6084], ["H", "2i", 0.2288, 0.7862, 0.6162], ["H", "2i", 0.2719, 0.1712, 0.7868], ["H", "2i", 0.3208, -0.0041, 0.3938], ["H", "2i", 0.3187, 0.2344, 0.4], ["H", "2i", 0.3074, 0.0182, 0.1885], ["H", "2i", 0.3734, 0.9021, 0.7706], ["O", "2i", 0.1584, 0.6922, 0.3679], ["O", "2i", 0.483, 0.3793, 0.3789], ["O", "2i", 0.4938, 0.7047, 0.3651], ["N", "2i", 0.0685, 0.5485, 0.6089], ["N", "2i", 0.0695, 0.8615, 0.6154], ["N", "2i", 0.2354, 0.153, 0.4035], ["S", "2i", 0.3967, 0.581, 0.3376]], "relaxed_in": "r²SCAN+rVV10", "starting_structure": "a measured one from the Crystallography Open Database"}, "values": {"electron_mass_mₑ": 15, "electron_masses_by_direction_mₑ": {"at 5° from b": 11, "at 6° from c": 12, "at 8° from the normal to the bc plane": 40}, "electron_density_of_states_mass_mₑ": 11, "effective_density_of_conduction_states_at_300_K_per_cm3": 8.5e+20, "conduction_bottom_at": "near k = (0.26, 0.41, 0.51)", "distance_to_the_next_conduction_band_eV": 0.54, "hole_mass_mₑ": 11, "hole_masses_by_direction_mₑ": {"along b": 4.8, "at 15° from the normal to the bc plane": 14, "normal to the ab plane": "over 50"}, "hole_density_of_states_mass_mₑ": 7.4, "effective_density_of_valence_states_at_300_K_per_cm3": 5e+20, "valence_top_at": "zone-boundary point k = (0, 0.5, 0)", "distance_to_the_next_valence_band_eV": 0.29}, "ground_state": {"method": "r²SCAN+rVV10", "program": "dft", "energy_above_hull_meV_per_atom": 130, "magnetic_order": "none"}, "notes_on_the_results": {"notes": ["The conduction band comes within 0.02 eV of its bottom at the zone-boundary point k = (0, 0.5, −0.5) too.", "The valence band comes within 0.02 eV of its top at the zone-boundary point k = (0, 0.5, −0.5) too.", "Holes, whose edge lies at the zone-boundary point k = (0, 0.5, 0): 4.81 mₑ along b, 14.5 at 15° from the normal to the bc plane and 7800 normal to the ab plane, with a harmonic mean of 10.8. Their band comes within 0.02 eV of that edge at the zone-boundary point k = (0, 0.5, −0.5), where the gap counts as direct. Their density-of-states mass, with all bands and valleys, is 7.36 mₑ. At the edge's own wavevector, the next band lies 0.42 eV lower. Among the states within 0.1 eV of the edge, that vertical distance falls to about 0.29 eV."], "on_the_method": {"known_error": "We have no test on crystals of molecules or on bands as narrow as its electrons' and holes', whose masses depend strongly on the functional, and whose real carriers often hop as small polarons."}}, "run_times": {"this_property": ["r²SCAN+rVV10 single point with band energies, 5 runs (62 atoms, 18 k-points): from 12 s (bands at 1 k-point) to 73 s (bands at 320 k-points) on 16 vCPUs (Intel Xeon), summing to 3.4 min.", "BoltzTraP2, band interpolation and Boltzmann transport (62 atoms, 3 bands, 316 irreducible k-points): 2 s on 4 vCPUs (AMD EPYC).", "Together these used 55 vCPU-minutes."]}}